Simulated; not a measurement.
{"step": "Pt(CH3)3(Cp)* → Pt(CH3)3* + (Cp)*", "covered_by": "N(CH3)2*, 6 in the cell, or 3.8 a nm²", "abbreviations": {"Cp": "cyclopentadienyl, C5H5"}, "face": "PtSi(011)", "about": "Part of a network of reactions for the thermal atomic layer deposition of PtSi on itself. The slab was cut from the crystal at rev-vdW-DF2's lattice (a = 5.657, b = 3.626, c = 5.967 Å), and is 8.2 Å thick, with its lowest 50% of atoms held and Si outermost. In rev-vdW-DF2 it had the lowest surface energy of 37 endings of 9 low-index faces that aren't polar, each in its smallest cell, at chemical potentials midway between those of the film's equilibria with its two neighbouring solids. In rev-vdW-DF2's tests of this slab with Cl, CO and an adatom, a finer k-mesh than the energies' moved an energy of adsorption by up to 0.02 eV (1.4%), and more held layers by 0.11 eV (9.7%), where the percentages are of those energies' mean size.", "method": "Plane-wave PAW DFT in our DFT code. rev-vdW-DF2 made the structures and vibrations, from starts that learned potentials proposed, and r²SCAN+rVV10, optB88-vdW and RPBE are single points on those structures. optB88-vdW is close kin to rev-vdW-DF2, so their agreement shows little. RPBE has no dispersion, so it binds large fragments too weakly, to the slab and to each other. A star marks what is adsorbed. Energies are electronic, with no zero-point energy unless they say so. PET-MAD ran with D3 dispersion. The slab is Pt48Si48, with its lowest 48 atoms held, in a cell of 1.58 nm² by 27.5 Å, with a dipole correction. Its k-mesh is 2×2 shifted for structures and 2×2 shifted for energies, which are extrapolated from a Gaussian smearing of 0.2 eV. Each energy had a search for lower electronic states. rev-vdW-DF2's also tested for a magnet, and the other methods have spin only where it found one. In a bond or a structure the slab's atoms are marked (s) and the layer's (l), and z is from the slab's highest atom under the layer alone. Atoms count as bonded within 1.22 times the sum of their covalent radii plus 0.1 Å, and hollows of different stacking aren't told apart. Wavenumbers are with the slab held still, so by the reduced mass the stretch of a bond to one of its atoms is too low, by up to about half where that atom is much the lighter. The layer is held still too, so the stretch of a heavy atom's bond to one of its light atoms can be several times too low. The layer's copies are spectators, and whatever the equation names is added to them. Every structure has that same count, which stay whole on the slab but are arranged anew, and its energy is taken against the layer alone, as its own search arranged it, which needn't be the lowest way. What is added can squeeze the spectators into the rest of a small cell, which can cost more than on a wide face at this coverage. Only a metal atom that is added, bare or in a complex, may bond to spectators, and not if one of its ligands is their like. Any other bond to one counts as another species, and so as another step. Whether such a layer would form, or last at a process's temperature, isn't tested here. Each reactant and product is at its lowest found, in a cell of its own with the whole layer. But Pt(CH3)3(Cp)* was sought by landing the free molecule, so a lower form may lie behind a barrier. A path may pass through such a form, and the values still count from the given one.", "the_layer_alone_in_rev-vdW-DF2": {"copies_by_their_bonds": {"N to 1 Si": 6}}, "search": "The learned potential PET-MAD began 32 scans, tried tops in 32 further arrangements of the spectators, and refined the lowest. DFT tried 3 of its lowest paths, and a lower one may exist. Moves between sites, of the spectators too, are taken to be faster than the step.", "known_errors": ["Against 15 barriers of small molecules on Ru, Rh, Ir and NiAl, derived from measurements (three are those of functionals that match molecular beams, one of them RPBE), the mean absolute error was 0.41 eV (46% of the mean size) in rev-vdW-DF2, 0.50 (55%) in r²SCAN+rVV10, 0.35 (39%) in optB88-vdW and 0.16 (18%) in RPBE. On average rev-vdW-DF2 put the 7 from the gas 0.56 eV (77%) too low, the 5 splittings on the surface 0.29 eV (31%) too low and the 3 recombinations 0.28 eV (22%) too high. In rev-vdW-DF2, 29 differences between them of over 0.2 eV (0.87 on average) were 58% off, and 86% had the right sign. So rev-vdW-DF2 missed our pass mark (0.2 eV and 25%, with differences under 50% off and 85% right in sign). RPBE met it. Trends between faces are barely tested. No measured case had a halogen, a precursor or a large ligand, or was on Mo or a silicide.", "In all 26 whole reactions that were checked against tabulated enthalpies (of metal halides, carbonyls and RuO₄), all four methods put the way from the gaseous precursor to the film too far uphill, by a mean 1.6 to 1.9 eV a molecule (47% to 57% of the mean size). Their spread doesn't show this error, and how it's shared among the steps is unknown.", "That check is of clean faces. Among spectators only two values were checked, water's binding among O on Ru and CO's barrier to burning among O on Rh (with 0.44 of a layer, against the measured 0.5), and the mean absolute error was 0.18 eV (20% of the mean size) in rev-vdW-DF2, 0.33 (37%) in r²SCAN+rVV10, 0.18 (21%) in optB88-vdW and 0.27 (30%) in RPBE. These are too few for a pass.", "A lower arrangement may exist. A fragment that is no step's reactant has seldom had such a start.", "Of 161 random states and tops on covered faces, a search twice as long from another seed found one lower by over 0.1 eV for 29 (18%), by 1.12 eV at most, and only a higher one for 25. It found one for 1 of the 2 that had none.", "In 14 random cases with no spin in the narrower cells, VASP's r²SCAN+rVV10 gave the saddles' heights over their two ends within 0.008 eV of this program's on average (1.0% of their mean size), and 0.04 eV at worst."], "outcome": "The top is a saddle that was converged on DFT's forces, with a negative curvature along its mode. DFT relaxations from its two sides gave the structures before and after it. Those could stop at 0.05 eV/Å, so either may be a shelf and no true minimum. It's the highest point of a path of several stages, not all of which DFT followed.", "top_above_the_reactants_eV": {"covered": {"rev-vdW-DF2": 1.22, "r²SCAN+rVV10": 0.99, "optB88-vdW": 1.23, "RPBE": 2.36, "range": "1.37 eV, 94% of their mean size (0.24 eV without RPBE)"}}, "top_above_the_free_molecule_eV": {"covered": {"rev-vdW-DF2": 0.71, "r²SCAN+rVV10": 0.39, "optB88-vdW": 0.51, "RPBE": 2.74, "range": "2.35 eV, 216% of their mean size (0.32 eV without RPBE)", "signs": "agree"}}, "rates": {"about": "By transition-state theory, at kT/h over the highest in free energy of the top and the two sides, with no tunnelling, diffusion or count of equivalent paths. Where two fragments meet, a constant is per site, and is to be multiplied by both coverages. The adsorbate's atoms vibrate harmonically on a rigid slab, with imaginary modes and those under 50 cm⁻¹ raised to that, which understates the entropy of what is loosely bound. They leave out the layer's own vibrations and the entropy of its arrangements. The products apart have no energy here, so no rise to them is counted.", "°C": [200, 300, 400], "forward": {"rev-vdW-DF2_zero_point_change_to_the_top_eV": -0.1, "rev-vdW-DF2_prefactor_over_the_top_at_300_°C_per_s": "5.3e+11", "log10_rate_constant_per_s": {"rev-vdW-DF2": [-0.3, 1.9, 3.4], "r²SCAN+rVV10": [2.2, 3.9, 5.1], "optB88-vdW": [-0.3, 1.8, 3.3], "RPBE": [-12.4, -8.2, -5.2], "range": [14.6, 12.1, 10.3], "range_without_RPBE": [2.5, 2.1, 1.8]}}, "from_the_gas": {"about": "Of an ideal gas that is trapped at every collision, and then either leaves or takes this step, on 15 sites a nm². It assumes a free way to where the path begins, which may be a ready hole in the layer, so the real chance may be orders of magnitude lower.", "collisions_per_site_and_s_at_10_Pa": [4600.0, 4200.0, 3900.0], "log10_chance_per_collision_if_the_way_in_is_free": {"rev-vdW-DF2": [-13.6, -12.2, -11.2], "r²SCAN+rVV10": [-10.2, -9.4, -8.8], "optB88-vdW": [-11.5, -10.5, -9.8], "RPBE": [-35.2, -30.1, -26.4], "range": [25.0, 20.7, 17.6], "range_without_RPBE": [3.4, 2.8, 2.4]}}}, "in_rev-vdW-DF2": {"apart": {"Pt(CH3)3(Cp)*": "it lies clear of the slab"}, "along_the_path": {"before": {"eV_against_the_top_on_the_structures_mesh": -0.76, "parting_Pt1–C16_Å": 2.21, "bonded": "C to 1 Si (×2); Pt to a spectator's H"}, "top": {"eV_against_the_top_on_the_structures_mesh": 0.0, "parting_Pt1–C16_Å": 3.47, "bonded": "C to 1 Si (×2); C to 1 Pt"}, "after": {"eV_against_the_top_on_the_structures_mesh": -0.16, "parting_Pt1–C16_Å": 4.96, "bonded": "C to 1 Si (×2); C to 1 Pt"}}, "at_the_top": {"bonds_to_the_slab_Å": {"C14–Si(s)": [1.94], "C16–Pt(s)": [2.25], "C18–Si(s)": [1.96]}, "own_bonds_Å": {"Pt1–C2": 2.03, "Pt1–C6": 2.07, "Pt1–C10": 2.09, "C14–C16": 1.54, "C16–C18": 1.53, "C18–C20": 1.49, "C14–C22": 1.49, "C20–C22": 1.35}, "bader_charge_e": -1.11, "bader_charges_e": {"Pt1": 0.32, "C2": -0.07, "C6": -0.12, "C10": -0.1, "C14": -0.57, "C16": -0.12, "C18": -0.54, "C20": -0.05, "C22": -0.05}, "work_function_eV": {"the_layer_alone": 3.67, "with_it": 3.44}, "moment_of_the_cell_μB": 0.56, "wavenumbers_cm-1": "43i 43 48 70 75 103 110 117 127 135 158 173 178 185 219 221 361 391 452 490 562 606 628 706 714 728 740 754 770 781 793 806 830 869 896 920 978 983 1007 1019 1091 1153 1159 1164 1213 1216 1227 1321 1383 1389 1396 1402 1408 1412 1559 2921 2923 2932 2950 2965 3012 3015 3026 3027 3031 3033 3043 3071 3103", "to_the_nearest_spectators_Å": ["Pt1–H(l) 2.03", "Pt1–H(l) 2.05", "H19–H(l) 2.08"], "structure_Å": "Pt1 0.00 0.00 4.20; C2 -1.74 -0.10 5.24; H3 -2.49 0.48 4.67; H4 -1.62 0.32 6.24; H5 -2.05 -1.16 5.31; C6 0.27 1.95 4.83; H7 -0.62 2.53 4.54; H8 0.38 1.97 5.92; H9 1.17 2.36 4.35; C10 0.88 -1.35 5.53; H11 0.61 -1.06 6.55; H12 0.51 -2.36 5.31; H13 1.97 -1.31 5.40; C14 -1.44 2.16 1.67; H15 -0.44 2.30 2.11; C16 -1.75 0.70 1.29; H17 -1.00 -0.03 1.59; C18 -3.19 0.43 1.74; H19 -3.34 -0.55 2.21; C20 -3.56 1.62 2.56; H21 -4.52 1.72 3.06; C22 -2.59 2.56 2.53; H23 -2.67 3.54 3.00; Si(s) -1.50 2.94 -0.10; Pt(s) -1.68 0.59 -0.95; Si(s) -3.96 0.36 -0.06; H(l) 1.60 -0.14 2.96; H(l) -0.61 -1.53 3.00; H(l) -4.64 -1.76 3.30"}}, "notes": ["Pt(CH3)3(Cp)* is bound differently on the clean face (C to 1 Si), so the two faces' values are of unlike states.", "The clean face's top is no saddle.", "In RPBE the reactant lies above the free molecule at this structure, so barriers and rates from that state mean little there."], "run_times": ["a search for a fragment's layers with the learned potential PET-MAD (204 atoms): 10,237 s on 16 vCPUs (AMD EPYC).", "anneals by molecular dynamics, and relaxations with a learned potential, and not DFT (150 atoms): 107 s on one shared H100.", "relaxations with a learned potential, and not DFT (150 atoms): 2 s on one shared H100.", "rev-vdW-DF2 relaxation of a slab in our DFT code, 4 runs (150 atoms): 152 to 258 s each on 16 vCPUs (AMD EPYC).", "rev-vdW-DF2 single point on a slab in our DFT code, with a search for lower electronic states, 4 runs (150 to 173 atoms): 87 to 976 s each on 16 vCPUs (AMD EPYC, Intel Xeon).", "a search for a fragment's poses with the learned potential PET-MAD (119 atoms): 1,479 s on 16 vCPUs (Intel Xeon).", "a search for a step's saddles with the learned potential PET-MAD, 2 runs (119 to 173 atoms): 2,357 to 4,032 s each on 16 vCPUs (AMD EPYC).", "a search for a fragment's poses among spectators with the learned potential PET-MAD (173 atoms): 1,132 s on 16 vCPUs (Intel Xeon).", "rev-vdW-DF2 search for a saddle and its ends in our DFT code, with the learned potential PET-MAD choosing the steps (173 atoms): 28,290 s on 16 vCPUs (Intel Xeon).", "r²SCAN+rVV10 single point on a slab in our DFT code, with a search for lower electronic states, 2 runs (150 to 173 atoms): 227 to 583 s each on 16 vCPUs (AMD EPYC, Intel Xeon).", "optB88-vdW single point on a slab in our DFT code, with a search for lower electronic states, 2 runs (150 to 173 atoms): 71 to 678 s each on 16 vCPUs (Intel Xeon).", "RPBE single point on a slab in our DFT code, with a search for lower electronic states, 2 runs (150 to 173 atoms): 121 to 299 s each on 16 vCPUs (AMD EPYC, Intel Xeon).", "rev-vdW-DF2 force constants of an adsorbate by finite differences in our DFT code, 4 runs (173 atoms): 1,302 to 2,664 s each on 16 vCPUs (Intel Xeon)."]}